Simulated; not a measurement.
{"formula": "La8IrPt2", "space_group": "C2/m", "property": "Bader charges", "method": {"name": "r²SCAN, with Bader's analysis of the density", "program": "our DFT code", "known_error": "In our tests on over 100 crystals, our DFT code's and VASP's mean charges of an element differed by 0.01 e in the median, and by about 0.3 e at most, in perchlorates, where our DFT code's match a calculation with all the electrons."}, "notes": ["Sites are numbered by element in the order of the structure's list, and are given only where an element's atoms differ by 0.05 e or more.", "A Bader charge is not an oxidation state: in a salt it's usually smaller, and in an alloy it also counts how the atoms share the space.", "Our own script averages the atoms' charges, and gives any maximum of the density on a bond between two like atoms of a non-metal or metalloid to those atoms.", "The values leave out spin–orbit coupling."], "caution": "Some of these results are doubtful; see the notes after them.", "values": {"mean_charges_e": null}, "structure": {"cell": {"a": 19.255, "b": 4.06, "c": 9.309, "beta": 93.82}, "sites": [["La", "4i", 0.0953, 0, 0.5348], ["La", "4i", 0.1534, 0, 0.9721], ["La", "4i", 0.2746, 0, 0.6657], ["La", "4i", 0.4921, 0, 0.7918], ["Ir", "2a", 0, 0, 0], ["Pt", "4i", 0.3344, 0, 0.264]], "relaxed_in": "r²SCAN", "starting_structure": "a calculated one from the Alexandria database"}, "ground_state": {"method": "r²SCAN", "program": "our DFT code", "energy_above_hull_meV_per_atom": 42, "magnetic_order": "ferromagnetic", "kind_of_order_is_decided_in_this_method": false}, "notes_on_the_results": {"notes": ["A run for this analysis departs from the ground state's: a moment differs by 2.06 μB. So one of the two isn't converged, or they are in different states. For that reason its figures, which follow, don't count as the crystal's values.", "Bader charges, in e, as each element's mean: La +0.78, Ir −2.02 and Pt −2.10.", "Where an element's atoms differ, their charges by site are: La1 +0.44, La2 +1.13, La3 +0.57 and La4 +0.97.", "The atoms' regions have mean volumes, in Å³, of: La 32.4, Ir 33.7 and Pt 34.9.", "The remaining notes are on the crystal's structure and ground state.", "The magnetic order is undecided, since a rougher run with opposed spins, which are slight within the atomic spheres, ended near or below parallel spins and wasn't followed up. DFT often gives a metal weak moments that the real one lacks, so this one's may not be real."]}, "run_times": {"this_property": ["Our DFT code, r²SCAN single point with Bader charges (11 atoms, 240 k-points, spin-polarised): 10 min on 16 vCPUs (AMD EPYC)."]}}